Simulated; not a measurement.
{"formula": "Ca3LaAu4", "space_group": "Im-3m", "property": "electric field gradients and quadrupole couplings", "method": {"name": "r²SCAN", "program": "dft", "known_error": "These runs use's own PAW data, which differ from the ground state's."}, "notes": ["The gradients are for atoms at rest. Vzz is the tensor's principal value of largest size. A coupling is the size of eQVzz/h, for the isotope's tabulated quadrupole moment Q (Stone, IAEA, INDC(NDS)-0833, 2021).", "Spin–orbit coupling is left out, which can move the gradients at and beside Au. In our tests it moved some heavy elements' by next to nothing, and Bi's in Bi₂Se₃ by over half."], "caution": "Some of these results are doubtful; see the notes after them.", "structure": {"cell": {"a": 7.299}, "sites": [["Ca", "6b", 0, 0.5, 0.5], ["La", "2a", 0, 0, 0], ["Au", "8c", 0.25, 0.25, 0.25]], "relaxed_in": "r²SCAN", "starting_structure": "a calculated one from the Alexandria database"}, "values": {"sites": {"Ca": {"Vzz_1e21_V_per_m2": 0.43, "asymmetry": 0.0, "isotope": "43Ca", "quadrupole_coupling_size_MHz": 0.428, "highest_NQR_line_MHz": 0.092}, "La": {"Vzz_1e21_V_per_m2": 0.0}, "Au": {"Vzz_1e21_V_per_m2": 7.91, "asymmetry": 0.0, "Vzz_axis": "along ⟨111⟩ (towards a neighbouring La)", "isotope": "197Au", "quadrupole_coupling_size_MHz": 105, "highest_NQR_line_MHz": 52.3}}}, "ground_state": {"method": "r²SCAN", "program": "dft", "energy_above_hull_meV_per_atom": 37, "magnetic_order": "none"}, "notes_on_the_results": {"notes": ["Among the atoms of Au, Vzz lies along 4 different directions.", "By Löwdin's projections in the DFT code, Au's d orbitals hold 9.67 electrons, and dxy + dx²−y² − (dxz + dyz)/2 − dz² is +0.04, with z along the axis of Vzz. These counts move charge from anions to cations, so they compare only between sites with like neighbours, and to about 0.03 electron. A positive imbalance makes Vzz more positive, but uneven p orbitals, which aren't counted, often outweigh it.", "The gradient at Au is less sure than the known error says. Those of linear gold(I) were 11 to 38% too small, and those of square-planar gold(III) up to 1.9 mm/s off, most of all where the measured one is near zero.", "At Ca, a coarser mesh of k-points may change the gradient by up to a quarter, or by 0.04 × 10²¹ V/m² where it is small."]}, "run_times": {"this_property": ["r²SCAN single point with electric field gradients (8 atoms, 13×13×13 k-mesh): 20 s on 4 vCPUs (Intel Xeon).", "r²SCAN single point with electric field gradients on a coarser k-mesh as a check (8 atoms, 10×10×10 k-mesh): 9 s on 4 vCPUs (Intel Xeon).", "r²SCAN single point (8 atoms, 8×8×8 k-mesh): 12 s on 4 vCPUs (AMD EPYC).", "Together these used 2.7 vCPU-minutes."]}}